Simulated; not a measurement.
{"formula": "HoPt3", "space_group": "Pm-3m", "property": "relaxed structure and ground state", "method": {"name": "r²SCAN+D4", "program": "our DFT code", "in_general": "The crystal is relaxed with density functional theory in our DFT code, a plane-wave PAW code, using r²SCAN+D4, with spin. That is r²SCAN, a meta-GGA functional, with the D4 correction for dispersion forces. DFT starts from a learned potential's guess (PET-MAD or PET-OMat) where that lies near the starting structure, and from the starting structure too where the guess goes far. A few collinear magnetic orders are tried wherever a moment survives, and the relaxation keeps the starting symmetry unless such an order lowers it. All this is at 0 K, for perfectly ordered crystals, without zero-point energy, spin–orbit coupling or a Hubbard U. D4 adds an attraction between pairs of atoms, whose strength goes by their elements, their numbers of neighbours and their estimated charges, and a term for triples. For many elements the pairs' strength can change abruptly with the number of neighbours, which put steps of up to 40 meV per atom in the energies of their measured crystals as we scaled the cells. Such steps turned up with Be, Na, Mg, K, Ca, Cr, Mn, Fe, Co, Ni, Rb, Sr, Tc, Ru, Pd, In, Sn, Cs, Ba, Eu, Re, Os, Tl and Pb, though seldom with some of them. Smaller ones, of up to about 7 meV per atom, also turned up with some of the other elements, most often Mo and W.", "caveats": ["Holding 4f in the core leaves false steps in formation energy. Beyond La's own error against measurement, our sesquioxides in plain r²SCAN are bound too weakly by 0.4 eV for each Pr, 0.25 for Nd and 0.1 for Sm, and too strongly by up to 0.1 for Tb to Er and 0.2 for Tm.", "The steps are smaller in alloys. The energy above competing phases mostly cancels these steps. A frozen 4f shell overstates the lanthanides' contraction. In our r²SCAN tests against measured cells, insulators' volumes were typically 2% too large with Pr or Nd and 1 to 2% too small with Dy to Tm, against 0.5% too large with Y, La or Lu.", "Our PAW files hold the 4f electrons of Ho in the core, as those of a trivalent ion, so its 4f moments and levels are left out unless a method treats that shell by name."]}, "notes": ["Ho is calculated as trivalent, with its 4f electrons held in the core, so their moment and levels are left out. Its PAW file is pslibrary's, regenerated by Quantum ESPRESSO 7.5's atomic code with an added f projector that was set by agreement with VASP.", "Holding 4f in the core leaves false steps in formation energy. Beyond La's own error against measurement, our sesquioxides in plain r²SCAN are bound too weakly by 0.4 eV for each Pr, 0.25 for Nd and 0.1 for Sm, and too strongly by up to 0.1 for Tb to Er and 0.2 for Tm. Gd's and Lu's, with 4f in the valence, are 0.15 and 0.2 too weak on that scale. The steps are smaller in alloys. The energy above competing phases mostly cancels these steps. A frozen 4f shell overstates the lanthanides' contraction. In our r²SCAN tests against measured cells, insulators' volumes were typically 2% too large with Pr or Nd and 1 to 2% too small with Dy to Tm, against 0.5% too large with Y, La or Lu."], "structure": {"cell": {"a": 4.064}, "sites": [["Ho", "1a", 0, 0, 0], ["Pt", "3c", 0, 0.5, 0.5]], "relaxed_in": "r²SCAN+D4", "starting_structure": "a measured one from the Crystallography Open Database", "before_relaxation": {"space_group": "Pm-3m", "cell": {"a": 4.058}, "sites": [["Ho", "1a", 0, 0, 0], ["Pt", "3c", 0, 0.5, 0.5]]}}, "values": {"volume_Å3_per_atom": 16.78, "density_g_per_cm3": 18.56, "formation_energy_eV_per_atom": -1.133, "band_gap_eV": 0.0, "magnetic_order_without_4f_moments": "none"}, "measured": ["Measured at an unlisted temperature: a = 4.058 Å (Moriarty et al., Acta Crystallographica 19, 285, 1965; COD 2310228). The relaxed volume is 0.4% larger."], "notes_on_the_results": {"notes": ["Relaxed HoPt₃: space group Pm-3m, 4 atoms in the primitive cell, 16.78 Å³ per atom, 18.56 g/cm³", "Neighbours: Ho has 12 Pt at 2.87 Å [cuboctahedron]. Pt has 4 Ho at 2.87 Å and 8 Pt at 2.87 Å [cuboctahedron].", "Formation energy: −1.133 eV per atom, from hcp Ho (space group P6_3/mmc, with weak ferromagnetic 5d moments in r²SCAN+D4) and fcc Pt (space group Fm-3m).", "Magnetism: no moments. No lower state came from starting with parallel spins. Ho's 4f moment is left out, since its 4f electrons are held in the core.", "Band gap (r²SCAN+D4): none, so it is a metal. The density of states at the Fermi level, averaged over about 0.1 eV, is 0.71 per eV per atom."]}, "run_times": {"this_calculation": ["Our DFT code, r²SCAN+D4 single point, 4 runs (4 atoms): from 5 s (500 k-points, light settings) to 7 s (500 k-points, spin-polarised, light settings) on 4 vCPUs (Intel Xeon), summing to 23 s.", "Our DFT code, r²SCAN+D4 relaxation, 2 runs (4 atoms): 21 s (9×9×9 k-mesh, 5 steps) and 45 s (3,456 k-points, 4 steps) on 4 vCPUs (Intel Xeon).", "Our DFT code, r²SCAN+D4 single point with band energies (4 atoms, 686 k-points, bands at 140 k-points): 7 s on 4 vCPUs (Intel Xeon).", "Together these used 6.4 vCPU-minutes."]}}